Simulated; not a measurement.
{"material": "amorphous Si₆₂Al₁₅B₁₄Ti₉ oxide", "family": "silicate glasses and oxynitrides", "design": {"base": "Si", "second": "Al", "second_percent": 15, "third": "B", "third_percent": 14, "fourth": "Ti", "fourth_percent": 9, "nitrogen": 0}, "nominal_atomic_percent": {"Al": 5.25, "B": 4.9, "O": 64.97, "Si": 21.72, "Ti": 3.15}, "method": "One cell of this glass, which learned potentials quenched from the melt and DFT then relaxed. One cell's values scatter about the glass's. Springs kept the hot anions from pairing. So fast a quench leaves more disorder than a real glass has, and the composition may really crystallise or unmix. VASP then calculated the cells in r²SCAN+rVV10 at one k-point, without spin. A cell counts as relaxed if no force is over 0.15 eV/Å. A learned potential proposes how the ions follow a strain or a field, and directions in which it slides are pinned. That can leave one cell's modulus a fifth too high. The moduli are Voigt's averages, an upper bound. Neighbours are counted within 1.32 times the cation's usual distance to its three nearest anions, and their means are over the cations. The mean bond length averages each kind of bond's median. The formation energy is from the elements' crystals and molecules, whose runs had their own cutoff and k-meshes, with no correction. The electrons' responses are plain r²SCAN's. The spectrum is of independent electrons on a finer mesh, with the empty bands raised by HSE06's shift. Tauc's line is fitted where α is 30,000 to 100,000 per cm, and no gap is given where it ends well below the cells' lowest transitions. The index is at 633 nm, from ε∞ in a finite field, with that spectrum's dispersion.", "check_against_measurements": {"summary": "Against measurements on dense films and bulk glasses of oxides and oxynitrides, this method's mean error, and its root-mean-square error in a change, were: density 1% low and 5% (45 cases); Young's modulus 18% low and 21% (29 cases); index 1% high and 3% (34 cases); dielectric constant κ 3% low and 37% (76 cases); Tauc gap 13% low and 23% (31 cases, and 1 with no value). Over amorphous materials of all sorts, they were 1% high and 2% for 50 bond lengths, and 1% high and 13% for 53 coordination numbers. No formation energy or thermal conductivity was compared.", "properties": {"density": {"bar": "met", "least_change_taken_as_resolved": "12%"}, "Young's modulus": {"bar": "missed, with an error in a change of 21% (23% among films), against a bar of 11% and 64% for predicting no change", "least_change_taken_as_resolved": "26%"}, "refractive index": {"bar": "missed, with an error in a change of 4.1% among films, against a bar of 3.5% and 19% for predicting no change", "least_change_taken_as_resolved": "7%"}, "dielectric constant κ": {"bar": "missed, with an error in a change of 37% (45% among films), against a bar of 15% and 90% for predicting no change", "least_change_taken_as_resolved": "57%"}, "Tauc gap": {"bar": "missed, with an error in a change of 23%, against a bar of 9% and 39% for predicting no change", "least_change_taken_as_resolved": "26%"}, "mean bond length": {"bar": "missed, with an error in a change of 2.7% among films, against a bar of 2% and 22% for predicting no change", "least_change_taken_as_resolved": "4%"}, "mean coordination number": {"bar": "missed, with an error in a change of 13% (15% among films), against a bar of 10% and 69% for predicting no change", "least_change_taken_as_resolved": "17%"}}}, "atoms_in_the_cell": {"Al": 5, "B": 5, "O": 65, "Si": 22, "Ti": 3}, "density_g_per_cm3": 2.412, "youngs_modulus_gpa": 71.675, "mean_coordination": 3.943, "mean_bond_length_angstrom": 1.635, "formation_energy_ev_per_atom": -2.948, "static_dielectric_constant": 4.954, "refractive_index": 1.554, "tauc_gap_ev": 5.427, "bulk_modulus_gpa": 37.906, "shear_modulus_gpa": 30.246, "electronic_dielectric_constant": 2.377, "hse06_gap_between_levels_at_gamma_ev": 5.423, "failures": [], "structure_from_the_learned_potential": {"cubic_cell_side_angstrom": 11.151, "positions_angstrom": {"Al": [[0.982, 6.314, 6.983], [3.573, 3.137, 3.158], [0.815, 7.24, 3.881], [4.565, 3.645, 8.633], [7.943, 3.661, 4.4]], "B": [[4.87, 9.137, 4.319], [2.502, 9.354, 4.599], [11.041, 3.651, 7.827], [3.91, 0.794, 1.215], [8.627, 7.143, 7.426]], "O": [[5.135, 5.706, 6.14], [0.977, 2.049, 1.484], [6.672, 0.634, 8.611], [5.637, 8.444, 5.195], [4.805, 6.26, 3.588], [10.904, 3.972, 2.637], [3.803, 5.391, 10.833], [8.016, 8.788, 4.258], [5.345, 10.287, 3.739], [4.283, 7.589, 7.71], [9.821, 10.232, 3.312], [6.148, 6.256, 0.253], [3.806, 7.195, 1.501], [10.607, 4.116, 9.028], [8.305, 5.209, 10.003], [5.886, 4.222, 9.712], [0.639, 0.219, 8.638], [3.586, 8.708, 4.101], [6.095, 3.529, 1.166], [4.566, 10.928, 7.162], [9.04, 5.905, 6.954], [8.498, 2.694, 9.215], [0.022, 2.39, 7.429], [7.385, 10.24, 2.123], [10.885, 1.585, 3.782], [8.826, 8.28, 1.68], [1.277, 10.901, 2.654], [0.268, 11.073, 0.128], [3.896, 2.778, 10.068], [4.542, 7.972, 10.27], [6.053, 9.313, 8.609], [11.026, 9.121, 9.628], [11.053, 7.306, 2.439], [4.759, 3.74, 4.489], [9.347, 0.002, 9.685], [1.992, 2.938, 3.79], [2.146, 6.254, 3.468], [0.169, 4.653, 6.853], [8.324, 3.244, 2.552], [7.748, 7.818, 6.651], [0.106, 0.11, 5.984], [1.226, 8.884, 4.464], [6.954, 2.537, 5.277], [2.502, 6.484, 6.279], [7.034, 5.122, 4.349], [4.387, 1.403, 5.143], [2.805, 0.314, 0.598], [10.321, 7.033, 10.948], [0.469, 6.88, 8.502], [3.586, 4.974, 8.097], [6.449, 6.706, 8.894], [6.506, 1.425, 2.816], [9.495, 4.15, 4.982], [3.598, 4.552, 2.092], [7.034, 10.313, 6.369], [7.634, 1.506, 0.433], [9.13, 5.681, 1.713], [3.93, 2.068, 1.773], [11.07, 6.518, 5.374], [2.345, 1.255, 6.943], [5.106, 2.868, 7.172], [9.692, 3.533, 0.294], [2.686, 10.553, 5.243], [9.133, 7.665, 8.573], [5.008, 11.125, 1.267]], "Si": [[10.533, 7.614, 9.431], [8.542, 9.367, 2.835], [6.079, 10.618, 7.667], [10.905, 10.696, 9.801], [7.095, 2.402, 1.658], [9.568, 4.152, 1.777], [5.495, 5.311, 4.639], [5.396, 2.597, 5.64], [9.893, 7.099, 1.38], [0.651, 2.649, 2.965], [1.312, 0.486, 1.206], [6.052, 11.038, 2.5], [6.728, 5.571, 10.026], [3.486, 6.108, 2.666], [10.068, 5.295, 5.881], [4.562, 6.743, 0.156], [3.507, 0.456, 6.15], [5.342, 7.909, 8.862], [3.87, 6.159, 7.062], [0.758, 0.944, 7.199], [7.155, 8.871, 5.611], [9.271, 3.915, 9.928]], "Ti": [[0.106, 10.977, 4.097], [4.438, 3.77, 0.268], [7.949, 1.105, 9.811]]}}, "structure_relaxed_by_dft": {"cubic_cell_side_angstrom": 11.107, "positions_angstrom": {"Al": [[0.997, 6.287, 6.947], [3.561, 3.132, 3.146], [0.789, 7.189, 3.89], [4.494, 3.633, 8.584], [7.922, 3.616, 4.396]], "B": [[4.864, 9.082, 4.332], [2.471, 9.31, 4.584], [11.038, 3.637, 7.851], [3.885, 0.796, 1.199], [8.619, 7.08, 7.426]], "O": [[5.132, 5.702, 6.11], [0.986, 2.084, 1.496], [6.629, 0.673, 8.526], [5.665, 8.399, 5.19], [4.804, 6.255, 3.552], [10.851, 3.993, 2.655], [3.734, 5.414, 10.75], [8.027, 8.706, 4.193], [5.312, 10.231, 3.725], [4.253, 7.578, 7.676], [9.813, 10.191, 3.256], [6.079, 6.212, 0.253], [3.755, 7.2, 1.489], [10.595, 4.14, 9.032], [8.253, 5.174, 9.985], [5.824, 4.209, 9.646], [0.632, 0.139, 8.617], [3.574, 8.646, 4.154], [6.059, 3.528, 1.152], [4.588, 10.854, 7.03], [9.001, 5.822, 6.967], [8.502, 2.683, 9.157], [0.057, 2.368, 7.49], [7.36, 10.207, 2.105], [10.829, 1.594, 3.777], [8.811, 8.264, 1.592], [1.298, 10.889, 2.661], [0.215, 11.084, 0.155], [3.825, 2.795, 10.035], [4.544, 7.993, 10.223], [6.078, 9.285, 8.52], [10.952, 9.048, 9.721], [10.979, 7.249, 2.457], [4.758, 3.75, 4.45], [9.28, 11.087, 9.625], [1.985, 2.97, 3.807], [2.126, 6.217, 3.457], [0.206, 4.621, 6.848], [8.282, 3.216, 2.552], [7.802, 7.79, 6.616], [0.092, 0.114, 5.98], [1.197, 8.836, 4.451], [6.915, 2.511, 5.273], [2.495, 6.493, 6.203], [7.044, 5.1, 4.329], [4.32, 1.433, 5.073], [2.776, 0.334, 0.566], [10.331, 6.883, 10.921], [0.51, 6.878, 8.46], [3.526, 4.965, 8.029], [6.425, 6.688, 8.848], [6.465, 1.421, 2.811], [9.474, 4.074, 4.997], [3.588, 4.546, 2.067], [7.089, 10.285, 6.3], [7.595, 1.506, 0.414], [9.033, 5.656, 1.732], [3.907, 2.051, 1.791], [11.009, 6.478, 5.37], [2.348, 1.224, 6.953], [5.029, 2.844, 7.135], [9.658, 3.513, 0.315], [2.632, 10.539, 5.18], [9.11, 7.577, 8.59], [4.984, 11.077, 1.246]], "Si": [[10.518, 7.538, 9.432], [8.534, 9.327, 2.777], [6.097, 10.589, 7.574], [10.837, 10.629, 9.798], [7.053, 2.393, 1.647], [9.512, 4.137, 1.792], [5.504, 5.311, 4.607], [5.35, 2.597, 5.604], [9.847, 7.037, 1.371], [0.646, 2.67, 2.982], [1.299, 0.516, 1.206], [6.019, 10.986, 2.489], [6.681, 5.545, 9.978], [3.466, 6.1, 2.653], [10.034, 5.234, 5.887], [4.508, 6.755, 0.141], [3.482, 0.458, 6.092], [5.333, 7.907, 8.807], [3.849, 6.156, 7.007], [0.758, 0.917, 7.208], [7.197, 8.823, 5.565], [9.248, 3.903, 9.905]], "Ti": [[0.111, 10.945, 4.092], [4.402, 3.807, 0.251], [7.905, 1.108, 9.747]]}}, "run_times": ["melt and quench on the learned potential PET-MAD-S 1.6 (with VASP's single points, to correct its pressure), 6 runs (97 to 100 atoms): 4,270 to 17,459 s each on 4 vCPUs (AMD EPYC, Intel Xeon).", "r²SCAN+rVV10 relaxation in VASP, 6 runs (97 to 100 atoms): 218 to 526 s each on 16 vCPUs (AMD EPYC, Intel Xeon).", "r²SCAN response to a field in VASP, 4 runs (97 to 100 atoms): 1,482 to 2,168 s each on 16 vCPUs (AMD EPYC).", "r²SCAN response to a field in VASP (again, by damped steps, as the Born charges had missed their sum rule), 4 runs (97 to 100 atoms): 910 to 2,961 s each on 16 vCPUs (AMD EPYC, Intel Xeon).", "r²SCAN+rVV10 force constants in VASP, 4 runs (97 to 100 atoms): 415 to 891 s each on 16 vCPUs (AMD EPYC, Intel Xeon).", "r²SCAN+rVV10 elastic constants in VASP, 6 runs (97 to 100 atoms): 910 to 1,411 s each on 16 vCPUs (AMD EPYC).", "HSE06 levels in VASP, 4 runs (97 to 100 atoms): 163 to 306 s each on 16 vCPUs (AMD EPYC).", "r²SCAN optical spectrum in VASP, 4 runs (97 to 100 atoms): 631 to 953 s each on 16 vCPUs (AMD EPYC)."]}